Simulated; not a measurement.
{"formula": "Cd3BeSe4", "space_group": "P-43m", "property": "point defect", "of": {"defect": "Al on Be's site"}, "method": {"name": "HSE06 supercell at one k-point, with the atoms held where r²SCAN+rVV10 left them after a search in PBEsol, and corrected for its size", "program": "VASP 6.6.1, with our DFT code for the band gap and the permittivities, and pydefect 0.10.1 for the correction"}, "notes": ["Charges from +1 to −1 were calculated, in a supercell of 48 atoms whose images lie 10.1 Å apart. There, at one mean-value k-point, away from Γ, VASP relaxed eleven defect structures with PBEsol, and then, with r²SCAN+rVV10, the best at each charge that the defect held. A relaxation stops, often at its first step in the second functional, once it is predicted to gain under 4 meV more in the first or 8 meV in the second, and that gain is counted. One that runs out of steps may have up to 50 meV left. The size correction (after Kumagai and Oba) uses a static permittivity of 9.6.", "Only the nearest neighbours are listed, so longer bonds may be left out.", "A shallow level's depth isn't the hybrid's own, since the model takes its mass and permittivity from the study in r²SCAN.", "The remaining notes are on the crystal's structure and ground state.", "The gap in r²SCAN+rVV10 is typically 20 to 30% too narrow, by our tests."], "values": {"host_band_gap_eV": 2.12, "stable_charges": [1, 0], "transition_levels": [{"charges": "+1/0", "above_valence_band_eV": 2.1, "below_conduction_band_eV": 0.02, "kind": "shallow donor"}]}, "structure": {"cell": {"a": 5.855}, "sites": [["Cd", "3c", 0, 0.5, 0.5], ["Be", "1a", 0, 0, 0], ["Se", "4e", 0.2238, 0.2238, 0.2238]], "relaxed_in": "r²SCAN+rVV10", "starting_structure": "a calculated one from the Alexandria database"}, "ground_state": {"method": "r²SCAN+rVV10", "program": "our DFT code", "energy_above_hull_meV_per_atom": 37, "magnetic_order": "none"}, "notes_on_the_results": {"notes": ["VASP then ran HSE06 on two of the defect's structures and on the perfect cell, with the atoms held. Those are the states that were stable in r²SCAN or might become so, and the hybrid hasn't tested any other charge. The valence-band top is the perfect cell's highest level, moved by r²SCAN's step from its k-point to the true top, and the gap of 2.1 eV is HSE06's by our DFT code.", "As the Fermi level rises through the gap, the defect's charge goes from +1 to 0. (+1/0) is shallow: no deeper state of its electron was found, and a hydrogen-like model with a calculated band mass of 0.15 free-electron masses binds it by roughly 0.022 eV. No negative state was found to be stable in the gap.", "Counting from the valence-band top, the study from r²SCAN+rVV10's energies, in the same gap, has (+1/0) shallow, about 0.022 eV from the conduction-band bottom by a hydrogen-like model.", "At a charge of +1, it has 4 Se at 2.41 Å, where Be had 4 Se at 2.27 Å."], "on_the_method": {"known_error": "Twenty donors' levels were 0.13 eV from measured ones on average, but the eight deeper than 0.1 eV were 0.3 off and the worst 1.2."}}, "run_times": {"this_property": ["Our DFT code, r²SCAN single point, 2 runs (8 atoms): 6 s (54 k-points) and 11 s (256 k-points) on 4 vCPUs (AMD EPYC).", "Our DFT code, r²SCAN single point with band energies, 2 runs (8 atoms, 54 k-points): 7 s (bands at 6 k-points) and 8 s (bands at 19 k-points) on 4 vCPUs (AMD EPYC).", "Our DFT code, HSE06 single point with band energies (8 atoms, 54 k-points, bands at 1 k-point): 24 s on 16 vCPUs (AMD EPYC).", "Our DFT code, r²SCAN single point with band energies (8 atoms, 5×5×5 k-mesh, bands at 4 k-points): 7 s on 4 vCPUs (AMD EPYC).", "Our DFT code, r²SCAN DFPT Γ-point phonons, permittivity and Born charges with their ground state (8 atoms, 5×5×5 k-mesh, further k-points of its own for the field's response): 39 s on 16 vCPUs (AMD EPYC).", "pydefect, finite-size charge corrections, 11 runs: 2 to 3 s each on 4 vCPUs (AMD EPYC), summing to 24 s.", "Its runs, timed or not, include those on the perfect crystal, and the semilocal search for the defect's structures."]}}